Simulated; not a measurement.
{"formula": "Cs3KSe2", "space_group": "P-4m2", "property": "band gap", "method": {"name": "HSE06, without phonons or spin–orbit coupling, but for the values that name the coupling", "program": "dft", "known_error": "In our tests on 150 semiconductors to which it gave 1 to 4 eV, HSE06 missed the measured gap by 0.3 eV on average, and was up to about 1 eV too narrow in ionic ones."}, "structure": {"cell": {"a": 5.802, "c": 8.196}, "sites": [["Cs", "1a", 0, 0, 0], ["Cs", "1b", 0.5, 0.5, 0], ["Cs", "1c", 0.5, 0.5, 0.5], ["K", "1d", 0, 0, 0.5], ["Se", "2g", 0, 0.5, 0.261]], "relaxed_in": "r²SCAN+rVV10", "starting_structure": "a calculated one from the Open Quantum Materials Database"}, "values": {"band_gap_eV": 2.58, "gap_type": "indirect", "valence_top_at": "M", "conduction_bottom_at": "Γ", "least_direct_gap_eV": 2.7, "least_direct_gap_at": "Γ", "band_gap_with_spin_orbit_eV": 2.56}, "ground_state": {"method": "r²SCAN+rVV10", "program": "dft", "energy_above_hull_meV_per_atom": 54, "band_gap_eV": 1.96, "magnetic_order": "none"}, "notes_on_the_results": {"notes": ["The gap with spin–orbit coupling is HSE06's, less the 0.02 eV that the coupling takes from the gap in r²SCAN on this structure."]}, "run_times": {"this_property": ["HSE06 single point (6 atoms, 32 k-points): 8 s on 16 vCPUs (Intel Xeon).", "r²SCAN single point, 2 runs (6 atoms): 8 s (36 k-points) and 13 s (150 k-points) on 4 vCPUs (Intel Xeon).", "r²SCAN single point with band energies, 3 runs (6 atoms, 36 k-points): from 7 s (bands at 12 k-points) to 17 s (bands at 65 k-points) on 4 vCPUs (Intel Xeon), summing to 34 s.", "r²SCAN+SOC single point with band energies (6 atoms, 36 k-points, with a search for the band edges over many further k-points): 11 s on 16 vCPUs (AMD EPYC).", "Together these used 8.7 vCPU-minutes.", "Of these, the runs added for a study of the band edges with spin–orbit coupling (methods run: r²SCAN, r²SCAN+SOC) used 6.6 vCPU-minutes.", "A calculation may also rest on runs that weren't added for it."]}}